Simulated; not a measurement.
{"formula": "K5V3F14", "space_group": "Cccm", "property": "dielectric response", "method": {"name": "r²SCAN+U (U = 1 eV on V) finite displacements for the vibrations and the Born charges, by forces and Berry phases, and HSE06 perturbation theory for the electronic permittivity, at 0 K, in its magnetic order", "program": "dft", "known_error": "In our tests of this method on magnetic insulators in which HSE06 gave a value, most of them with a U, the electronic permittivity was typically 5% from the measured one (12 crystals, whose mean errors reached 10%), and the static one typically 7% (15, many measured at room temperature, whose mean errors reached 21%)."}, "notes": ["Perturbation theory here doesn't take r²SCAN with spin, so the electronic permittivity is HSE06's, on the same structure.", "The indices and the reflectance, at normal incidence, hold well below the gap and above the vibrations, and the polarisability is by Clausius and Mossotti's relation. A single permittivity is a mean over directions, and the single index and the reflectance follow from the mean electronic permittivity. The principal indices are listed lowest first, and the birefringence is their spread.", "Tensors have x along a and y in the plane of a and b, and a Born tensor is that of the atom at its site's listed position, with a row for each direction of the field. An element's sites are numbered in the structure's order.", "The listed frequencies are harmonic, at Γ and transverse, with each degenerate set given once. Stability away from Γ wasn't calculated.", "The remaining notes are on the crystal's structure and ground state.", "The crystal's structure is within 0.1 Å of space group P4/mnc.", "In our tests on five chlorides and bromides, the gap in r²SCAN with a U was up to 1.5 eV too narrow. We have tested no fluoride, whose gap may be several eV too narrow.", "r²SCAN+U can choose the wrong magnetic order, or give one to a crystal that really has none.", "With a U, an order of the d orbitals can distort a crystal far more than it really does."], "caution": "Some of these results are doubtful; see the notes after them.", "values": {"static_permittivity": 7.57, "electronic_permittivity": 2.09, "ionic_permittivity": 5.48, "refractive_index": 1.45, "principal_refractive_indices": [1.443, 1.447, 1.449], "birefringence": 0.006, "reflectance_below_the_gap": 0.033, "electronic_polarisability_Å3_per_formula_unit": 21.4, "static_permittivity_tensor": [[8.11, 0, 0], [0, 7.57, 0], [0, 0, 7.04]], "electronic_permittivity_tensor": [[2.09, 0, 0], [0, 2.08, 0], [0, 0, 2.1]], "born_charges_e": [{"site": "K1", "mean": 1.21, "tensor": [[1.34, -0.04, 0], [0.05, 1.34, 0], [0, 0, 0.97]]}, {"site": "K2", "mean": 1.21, "tensor": [[1.23, 0, 0], [0, 1.03, 0.06], [0, 0, 1.37]]}, {"site": "K3", "mean": 1.21, "tensor": [[1.03, 0, 0.07], [0, 1.24, 0], [0, 0, 1.36]]}, {"site": "V1", "mean": 3.16, "tensor": [[3.01, 0.23, 0], [-0.04, 3.24, 0], [0, 0, 3.24]]}, {"site": "V2", "mean": 3.15, "tensor": [[3.24, -0.04, 0], [-0.33, 2.94, 0], [0, 0, 3.28]]}, {"site": "V3", "mean": 3.29, "tensor": [[3.48, 0.01, 0], [0.53, 3.17, 0], [0, 0, 3.23]]}, {"site": "F1", "mean": -1.12, "tensor": [[-0.86, 0.02, 0], [0.03, -0.79, 0], [0, 0, -1.7]]}, {"site": "F2", "mean": -1.14, "tensor": [[-1.5, -0.77, 0], [-0.8, -1.32, 0], [0, 0, -0.6]]}, {"site": "F3", "mean": -1.1, "tensor": [[-1.36, 0.69, 0], [0.7, -1.37, 0], [0, 0, -0.59]]}, {"site": "F4", "mean": -1.12, "tensor": [[-0.89, -0.18, -0.25], [-0.18, -1.16, -0.42], [-0.25, -0.42, -1.3]]}, {"site": "F5", "mean": -1.12, "tensor": [[-1.15, 0.19, -0.42], [0.2, -0.9, 0.26], [-0.42, 0.27, -1.3]]}], "infrared_active_frequencies_cm-1": [29, 52, 53, 66, 66, 77, 77, 78, 93, 94, 97, 103, 103, 111, 111, 118, 125, 130, 140, 141, 149, 151, 169, 182, 182, 188, 193, 198, 217, 218, 219, 229, 232, 237, 242, 257, 267, 269, 273, 280, 281, 291, 293, 299, 302, 416, 417, 433, 433, 482, 482, 489, 489, 490, 507, 520, 521, 524, 541, 544], "permittivity_that_each_adds": [0.0, 0.19, 0.27, 0.56, 0.51, 0.07, 0.0, 0.01, 0.08, 0.01, 0.95, 0.47, 0.46, 0.01, 0.03, 0.01, 0.0, 0.05, 0.02, 0.0, 0.13, 0.13, 0.0, 0.01, 0.01, 0.16, 0.01, 0.0, 0.04, 0.01, 0.03, 0.02, 0.03, 0.0, 0.07, 0.01, 0.08, 0.0, 0.0, 0.0, 0.08, 0.0, 0.04, 0.03, 0.07, 0.01, 0.04, 0.0, 0.02, 0.11, 0.01, 0.11, 0.03, 0.16, 0.01, 0.07, 0.13, 0.09, 0.01, 0.03], "other_optical_frequencies_cm-1": [19, 27, 37, 43, 53, 66, 67, 78, 82, 83, 90, 90, 91, 93, 101, 104, 106, 124, 129, 130, 160, 174, 177, 178, 178, 179, 182, 186, 194, 199, 200, 207, 211, 212, 220, 229, 238, 239, 249, 255, 255, 259, 261, 264, 266, 273, 279, 280, 286, 292, 298, 301, 415, 426, 430, 433, 444, 446, 446, 448, 486, 518, 524, 528, 547, 550, 563, 564, 609], "highest_polar_longitudinal_frequency_cm-1": 615}, "structure": {"cell": {"a": 10.7, "b": 10.734, "c": 11.714}, "sites": [["K", "4e", 0.25, 0.25, 0], ["K", "8g", 0.2117, 0, 0.25], ["K", "8h", 0, 0.2869, 0.25], ["V", "4c", 0, 0, 0], ["V", "4d", 0, 0.5, 0], ["V", "4f", 0.25, 0.75, 0], ["F", "8k", 0.25, 0.25, 0.3354], ["F", "8l", 0.0882, 0.6675, 0], ["F", "8l", 0.1682, 0.9168, 0], ["F", "16m", 0.0622, 0.1117, 0.1142], ["F", "16m", 0.1103, 0.4363, 0.114]], "relaxed_in": "r²SCAN+U (U = 1 eV on V)", "starting_structure": "a calculated one from the Materials Project"}, "ground_state": {"method": "r²SCAN+U", "program": "dft", "energy_above_hull_meV_per_atom": 0, "magnetic_order": "antiferromagnetic", "kind_of_order_is_decided_in_this_method": false}, "notes_on_the_results": {"notes": ["Of the 5.48 that the ions add to the mean permittivity, 0.95 comes from the vibration at 97 cm⁻¹ (kinetic energy 63% K and 30% F), 0.56 from that at 66 cm⁻¹ (60% K, 29% F and 11% V) and 0.51 from that at 66 cm⁻¹ (67% K and 24% F). The lowest vibration that adds 0.1 or more is at 52 cm⁻¹ (44% F, 34% K and 22% V), and adds 0.19. The polar vibrations' mean frequency, weighted by what each adds and taken over inverse squares, is 91 cm⁻¹.", "The lowest optical vibration's kinetic energy is 71% F and 29% K, and the highest one's 55% F and 44% V.", "The lowest frequency is too near zero to tell whether the crystal would distort, since for such a vibration a real one under 20 cm⁻¹ can't be told from an imaginary one.", "The structure's symmetry forbids piezoelectricity.", "For comparison, the crystal was relaxed again and calculated wholly in PBEsol, with a U of 2.4 eV on V. Its volume there is 0.8% larger, and its space group is P4/mnc. Its gap on the k-mesh is then 1.66 eV. That gives a mean electronic permittivity of 2.29 and a static one of 9.02, with the lowest vibration at 16i cm⁻¹. That relaxation, and any run in PBEsol with phonons or Berry phases, count in this record's times, but not in its values.", "The remaining notes are on the crystal's structure and ground state.", "The crystal's relaxation began in space group P4/mnc with 44 atoms in the primitive cell, and didn't keep that symmetry.", "The magnetic order is undecided, since the lowest states are too close to rank with confidence."]}, "run_times": {"this_property": ["r²SCAN+U finite-difference Γ-point phonons with their ground state (44 atoms, 32 k-points, spin-polarised): 2.0 h on 16 vCPUs (Intel Xeon).", "r²SCAN+U single point with Berry-phase polarisation, 39 runs (44 atoms, 48 k-points, spin-polarised): 63 s to 5.3 min each on 16 vCPUs, summing to 98 min.", "HSE06 single point (44 atoms, 8 k-points, spin-polarised): 47 min on 16 vCPUs (AMD EPYC).", "HSE06 DFPT permittivity and Born charges with their ground state (44 atoms, 8 k-points, further k-points of its own for the field's response, spin-polarised): 14 min on 32 vCPUs (AMD EPYC).", "PBEsol+U single point, 3 runs (44 atoms, spin-polarised): from 19 s (16 k-points) to 45 s (72 k-points) on 16 vCPUs (AMD EPYC), summing to 87 s.", "PBEsol+U search for the lowest filling of the orbitals (44 atoms, 4 k-points, spin-polarised, light settings): 19 min on 4 vCPUs (Intel Xeon).", "PBEsol+U relaxation (44 atoms, 16 k-points, spin-polarised, 6 steps): 38 s on 16 vCPUs (AMD EPYC).", "PBEsol+U single point with band energies, 2 runs (44 atoms, 72 k-points, spin-polarised): 38 s (bands at 28 k-points) and 85 s (bands at 63 k-points) on 16 vCPUs.", "PBEsol+U DFPT Γ-point phonons, permittivity and Born charges with their ground state (44 atoms, 32 k-points, 32-point k-mesh for the field's response in a reduced basis, spin-polarised): 3.7 h on 32 vCPUs (Intel Xeon).", "Together these used 201 vCPU-hours."]}}